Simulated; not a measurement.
{"formula": "Cs2RbInP2", "space_group": "Ibam", "property": "point defect", "of": {"defect": "Ba on Cs's site"}, "method": {"name": "r²SCAN+rVV10 supercell at one k-point, searched from several starting structures in PBEsol, corrected for its size, and set against HSE06's band edges", "program": "VASP 6.6.1, with our DFT code for the band edges and the permittivity, and pydefect 0.10.1 for the correction"}, "notes": ["Charges from +1 to −1 were calculated, in a supercell of 48 atoms whose images lie 10.4 Å apart. There, at one mean-value k-point, away from Γ, VASP relaxed twelve defect structures with PBEsol, and then, with r²SCAN+rVV10, the best at each charge that the defect held. A relaxation stops, often at its first step in the second functional, once it is predicted to gain under 4 meV more in the first or 8 meV in the second, and that gain is counted. One that runs out of steps may have up to 50 meV left. The size correction (after Kumagai and Oba) uses a static permittivity of 9.5 to 14.1 by axis.", "Only the nearest neighbours are listed, so longer bonds may be left out.", "The remaining notes are on the crystal's structure and ground state.", "The gap in r²SCAN+rVV10 is typically 20 to 30% too narrow, by our tests."], "caution": "Some of these results are doubtful; see the notes after them.", "values": {"host_band_gap_eV": 1.55, "stable_charges": [1, 0], "transition_levels": [{"charges": "+1/0", "above_valence_band_eV": 1.53, "below_conduction_band_eV": 0.02, "kind": "shallow donor"}], "formation_energy_with_fermi_level_at_valence_band_top_eV": {"+1": -0.2, "0": 1.33}, "formation_energy_with_fermi_level_in_mid_gap_eV": 0.58, "growth_for_these_energies": {"favours_the_defect": "most", "chemical_potentials_from_elements_at_0_K_eV": {"Ba": -1.41, "Cs": -0.23}, "in_equilibrium_with": ["solid Cs₂In₃ from the Materials Project", "solid Ba₃InP₃ (structure by analogy)", "solid RbBaP from OQMD", "solid Rb₆InP₃ (structure by analogy)"]}}, "structure": {"cell": {"a": 7.793, "b": 15.658, "c": 6.931}, "sites": [["Cs", "8j", 0.2345, 0.3218, 0], ["Rb", "4a", 0, 0, 0.25], ["In", "4b", 0.5, 0, 0.25], ["P", "8j", 0.1808, 0.5909, 0]], "relaxed_in": "r²SCAN+rVV10", "starting_structure": "a calculated one from the Alexandria database"}, "ground_state": {"method": "r²SCAN+rVV10", "program": "our DFT code", "energy_above_hull_meV_per_atom": 0, "magnetic_order": "none"}, "notes_on_the_results": {"notes": ["Aligned by the mean electrostatic potential, HSE06's valence-band top lies 0.30 eV below r²SCAN+rVV10's, and its conduction-band bottom 0.11 eV above r²SCAN+rVV10's, whose gap is 1.14 eV with the supercell's settings. Unless it is said below, a deep level stays put while those edges move, so its depth changes by that edge's shift.", "The level (+1/0) is shallow: no deeper state of its electron was found by a search that began in PBEsol, and a hydrogen-like model with a calculated band mass of 0.22 free-electron masses binds it by roughly 0.025 eV.", "At a charge of +1, it has 5 P at 3.10 to 3.96 Å, 2 In at 3.53 to 3.56 Å, 2 Rb at 4.04 Å and 1 Cs at 4.31 Å, where Cs had 5 P at 3.51 to 4.23 Å, 2 In at 3.76 Å, 2 Rb at 3.88 Å and 2 Cs at 4.14 Å (of which 1 Cs is now 4.34 Å away), and lies 0.3 Å off the site.", "With the Fermi level at the valence-band top, the formation energy is 3.39 eV at a charge of −1. By these runs that charge is never stable, and in a larger cell the defect may not keep it.", "With the Fermi level less than 0.20 eV above the valence-band top its energy is below zero, so it would form until it had pushed the Fermi level back."], "on_the_method": {"known_error": "Twenty donors' levels were 0.15 eV from measured ones on average, but the seven deeper than 0.1 eV were 0.4 off and the worst 1.4; formation energies were 0.5 eV off for Schottky and Frenkel pairs, nearly all in halides, and a like calculation of neutral oxygen vacancies was 0.8 eV off."}}, "run_times": {"this_property": ["Our DFT code, r²SCAN single point, 2 runs (12 atoms): 11 s (24 k-points) and 16 s (96 k-points) on 4 vCPUs (Intel Xeon).", "Our DFT code, r²SCAN single point with band energies, 3 runs (12 atoms): from 14 s (48 k-points, bands at 4 k-points) to 22 s (24 k-points, bands at 30 k-points) on 4 vCPUs (Intel Xeon), summing to 52 s.", "Our DFT code, HSE06 single point with band energies (12 atoms, 32 k-points, bands at 2 k-points): 1.7 min on 16 vCPUs (AMD EPYC).", "Our DFT code, r²SCAN DFPT Γ-point phonons, permittivity and Born charges with their ground state (12 atoms, 48 k-points, further k-points of its own for the field's response): 43 s on 16 vCPUs (AMD EPYC).", "pydefect, finite-size charge corrections, 18 runs: 2 to 4 s each on 4 vCPUs (Intel Xeon), summing to 59 s.", "Its runs, timed or not, include those on the perfect crystal, and any on an element, but not those behind its hull of competing phases."]}}